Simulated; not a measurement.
{"formula": "AlN", "space_group": "P6_3mc", "property": "the elastic constants, and the bulk, shear and Young's moduli", "method": {"name": "small strains, starting from the crystal as relaxed in PBE+D3", "program": "our DFT code", "run_in": "PBE+D3", "as_run": ["Our DFT code strained the relaxed crystal, in PBE+D3."], "in_general": "The cell is strained slightly along each independent direction, its atoms are relaxed, and the elastic constants are read from the stresses, in the ground state's own method and magnetic order. The moduli are Hill's means for a dense polycrystal at 0 K. They say how a perfect crystal gives at first, and nothing of when it yields or breaks. Our DFT code, VASP or ABINIT gives the forces and stresses, and our own scripts fit the constants to them. Outside our DFT code they also relax the atoms, and they correct VASP's stress for its cutoff."}, "notes": ["Our DFT code strained the relaxed crystal, in PBE+D3."], "structure": {"cell": {"a": 3.109, "c": 4.979}, "sites": [["Al", "2b", "1/3", "2/3", 0], ["N", "2b", "1/3", "2/3", 0.3818]], "relaxed_in": "PBE+D3", "starting_structure": "a measured one from the Crystallography Open Database"}, "values": {"bulk_modulus_in_GPa": 201, "shear_modulus_in_GPa": 121, "Young's_modulus_in_GPa": 303}, "notes_on_the_results": {"notes": ["Elastic constants in GPa (atoms relaxed under strains of about 1%, x along a and y in the plane of a and b): C₁₁ = 382, C₁₂ = 136, C₁₃ = 105, C₃₃ = 357, C₄₄ = 113.", "A polycrystal, by Hill's mean: bulk modulus 201 GPa, shear modulus 121 GPa, Young's modulus 303 GPa, Poisson's ratio 0.25."]}, "run_times": {"this_calculation": ["Our DFT code, PBE+D3 relaxation in a fixed cell for the elastic constants, 4 runs (4 atoms, 600 k-points, 4 steps): 5 to 17 s each on 4 vCPUs (Intel Xeon), summing to 36 s."]}}